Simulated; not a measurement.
{"property": "adsorption energy", "adsorbate": "HCl", "adsorbate_name": "hydrogen chloride", "adsorbate_formula": "HCl", "surface": "a free monolayer of MoS₂", "series": ["Adsorption of the hydrides of Si, P, S and Cl on a free monolayer of MoS₂, changing the element", "Adsorption of the hydrogen halides on a free monolayer of MoS₂, changing the halogen", "Adsorption of chlorinating gases on a free monolayer of MoS₂, changing the gas", "Adsorption of HCl on layered materials, changing the material"], "definition": "The energy of the slab with one adsorbate, less those of the relaxed clean slab and the free adsorbate, so that a negative one means binding. It has no zero-point, thermal or spin–orbit term.", "method": "Plane-wave PAW DFT, with a dipole correction and Gaussian smearing of 0.01 eV, extrapolated to none. r²SCAN+rVV10 relaxed the slabs at a cutoff of 570 eV with a shifted 2×2 mesh. rev-vdW-DF2, RPBE-D3, HSE06-D3 and ωB97M-V are self-consistent single points on those structures, at 510 eV (570 for ωB97M-V). D3 is the dftd3 library's, with zero damping for RPBE and Becke–Johnson damping for HSE06. The free adsorbate is in a box, at Γ. The DFT code's cutoffs are the middle of a smooth edge, and its single points have its search for lower electronic states. The slab's runs have no spin, and that with the adsorbate was tested for a magnetic state.", "slab": "The sheet has the bulk crystal's lattice, and one atom is held so that it can't drift. Its cell has 32 S and 16 Mo, and one adsorbate on one side, which is 0.72 per nm².", "search": "The learned potential PET-MAD with D3 and another learned potential proposed poses from 208 starts and 48 further moves. DFT took a few steps in 10 trials, and went on to relax 4. The search was for the whole molecule, and didn't look for its reactions, whose products may lie much lower. Starts were put in contact, so a barrier may lie between the gas and a structure here.", "known_errors": "Against 9 measured energies of hydrocarbons, N₂ and CO on graphite or graphene, r²SCAN+rVV10 passed our check. It missed them by 0.01 eV on average (3% of their mean), and changes between like cases by 0.02 eV (7%). The other methods' errors in the energies were 6% in rev-vdW-DF2 and 6% in RPBE-D3. None of those adsorbates had Cl, so this case counts as unchecked. In 76 adsorptions of molecules on silicon and, less often, its oxide and nitride, mostly weak ones, the mean differences from our values corrected to CCSD(T) were 8% (0.05 eV) for r²SCAN+rVV10, 10% for rev-vdW-DF2, 12% for ωB97M-V, 15% for RPBE-D3 and 17% for HSE06-D3. In 70 random cases, two searches that were at least as thorough as this one differed by over 0.05 eV in five (by up to 1.2 eV, or about 50%), and in a sixth only one of them found a minimum with the molecule whole. So a lower structure is missed in a few per cent or more. In 25 cases, 1.3 to 2 times the area moved the energy by 0.02 eV on average (1%), and 0.19 at most. In 27 cases on nine crystalline faces, a slab half as thick again moved it by 0.01 eV on average (1%) and 0.08 at most, but on rutile TiO₂(110) the thickness moved it by up to 0.3 eV (12%).", "adsorption_energy_eV": {"r²SCAN+rVV10": -0.16, "rev-vdW-DF2": -0.16, "RPBE-D3": -0.19, "HSE06-D3": -0.23, "ωB97M-V": -0.16}, "agreement": "The 5 functionals agree on the sign. They span 0.07 eV, or 44% of r²SCAN+rVV10's value.", "in_r²SCAN+rVV10": {"geometry": {"about": "A bond here is a distance within 0.4 Å of the sum of two covalent radii, or 0.3 Å with H.", "binding": "No atom of it is within bonding distance of the surface. It donates 1 hydrogen bond.", "hydrogen_bonds_ang": [{"adsorbate Cl–H···S": 2.45}], "height_of_its_lowest_Cl_over_the_outermost_S_ang": 3.33, "its_most_changed_bonds_free_and_adsorbed_ang": {"Cl–H": [[1.278, 1.288]]}, "largest_move_in_the_slab_but_for_H_ang": {"S": 0.01}, "shortest_distance_to_its_periodic_images_ang": 12.08}, "parts_of_the_energy_eV": {"straining_the_slab": 0.0, "straining_the_adsorbate": 0.0, "joining_the_two_in_those_shapes": -0.16}, "rVV10's_term_within_the_whole_eV": -0.09, "bader_charges_e": {"net_on_the_adsorbate's_atoms": -0.02, "at_its_closest_bonds_before_and_after": {"adsorbate H": [0.29, 0.3], "surface S (which had bonds to 3 Mo)": [-0.66, -0.7]}}, "dipole_of_the_free_adsorbate_debye": 1.12, "shift_of_the_vacuum_level_on_adsorption_eV": 0.27, "vibrations": {"about": "Harmonic and unscaled. The slab is fixed. Modes against the surface are rough, and those under 100 cm⁻¹ aren't listed.", "free_per_cm": [2974], "adsorbed_per_cm": [2816, 235, 221], "change_of_zero_point_energy_on_adsorption_eV": 0.02}, "other_relaxed_structures": [{"binding": "No atom of it is within bonding distance of the surface, and it has no ordinary hydrogen bond.", "energy_from_the_same_zero_eV": -0.12}], "structure": {"about": "In Å, from the slab's nearest atom, with z along the outward normal.", "cell_ang": [[12.693, 0.0, 0.0], [-6.346, 10.992, 0.0], [0.0, 0.0, 20.0]], "adsorbate": ["Cl -0.01 -1.63 3.34", "H -0.01 -0.87 2.30"], "nearest_atoms_of_the_slab": ["S 0.00 0.00 0.00", "S -1.59 -2.75 0.01", "S 1.59 -2.75 0.01", "Mo 0.00 -1.84 -1.55", "S -3.17 0.00 0.01", "S 3.17 0.00 0.01", "Mo -1.59 0.92 -1.55", "Mo 1.59 0.92 -1.55", "S -1.59 2.75 0.01", "S 1.59 2.75 0.01"]}}, "orbital_levels_from_the_vacuum_eV": {"about": "A thin slab's edges differ from a thick crystal's, and may be those of either face. An empty level within 1.2 eV of the vacuum is left out.", "r²SCAN+rVV10": {"clean_slab_over_the_whole_zone": {"highest_filled": -6.16, "lowest_empty": -4.4}, "free_adsorbate": {"highest_filled": -8.34}, "clean_slab_on_the_mesh": {"highest_filled": -6.19, "lowest_empty": -4.34}, "with_the_adsorbate_on_the_mesh": {"highest_filled": -6.46, "lowest_empty": -4.61, "shares_of_those_on_the_adsorbate": [0.0, 0.0]}}, "HSE06": {"clean_slab_over_the_whole_zone": {"highest_filled": -6.38, "lowest_empty": -4.23}, "free_adsorbate": {"highest_filled": -9.09}, "clean_slab_on_the_mesh": {"highest_filled": -6.44, "lowest_empty": -4.16}, "with_the_adsorbate_on_the_mesh": {"highest_filled": -6.72, "lowest_empty": -4.44, "shares_of_those_on_the_adsorbate": [0.0, 0.0]}}}, "runs_below": "They are those on the slab with its adsorbate, and any that ran out of memory. The references' had like inputs, and are left out with their warnings. The first steps were stopped after six on purpose, which the DFT code can call a failure.", "run_times": ["relaxations with a learned potential, and not DFT, 2 runs (50 atoms): 1 to 10 s each on one shared H100.", "anneals by molecular dynamics, and relaxations with a learned potential, and not DFT (50 atoms): 22 s on one shared H100.", "search for poses with the learned potential PET-MAD-S 1.6.0 and D3 (50 atoms): 151 s on 16 vCPUs (AMD EPYC).", "r²SCAN+rVV10 first steps from several poses in the DFT code, 3 runs (50 atoms): 156 to 265 s each on 8 vCPUs (AMD EPYC).", "r²SCAN+rVV10 relaxation, 2 runs (50 atoms): 25 to 28 s each on 8 vCPUs (AMD EPYC).", "r²SCAN+rVV10 forces at displaced structures, for vibrations, in the DFT code (50 atoms): 275 s on 8 vCPUs (AMD EPYC).", "r²SCAN+rVV10 single point, 3 runs (50 atoms): 273 to 361 s each on 8 vCPUs (AMD EPYC).", "rev-vdW-DF2 and RPBE single points (50 atoms): 32 s on 8 vCPUs (AMD EPYC).", "HSE06 single point (50 atoms): 17 s on one H100.", "ωB97M-V single point (50 atoms): 33 s on one H200."]}